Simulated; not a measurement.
{"formula": "NbMoIrPt", "space_group": "Pmmm", "property": "relaxed structure and formation energy", "method": {"name": "r²SCAN", "program": "dft", "known_error": "On alloys and other crystals with few anions or none in our tests, it missed measured formation enthalpies by 0.05 eV per atom and volumes by 1.5% on average. Its competing phases and elements may have used any of our builds. Put on one zero, their energies agreed within 0.13 meV per atom in nine of ten, but about one magnetic run in fifty ended in another state."}, "notes": ["A learned potential took the relaxation's first steps, and DFT finished it. No distortion of lower symmetry was looked for, except any that an order of spins or orbitals brings, so the crystal may be unstable against one.", "The values with spin–orbit coupling rest on a further run, with no atom moved. All the others leave it out.", "The hull is built from a list of measured and predicted phases of these elements, in the same method. Most of those were relaxed by a learned potential and then loosely by DFT, which in a few left the potential's cell as it was.", "In our tests the cohesive energies of 22 transition metals missed by 0.4 eV per atom on average, and a compound carries its elements' errors in proportion.", "The states at the Fermi level are averaged over about 0.1 eV.", "The formation energy is relative to bcc Nb, bcc Mo, fcc Ir and fcc Pt.", "Our list of phases has no other structure of this formula, so none was compared."], "values": {"formation_energy_eV_per_atom": -0.525, "energy_above_hull_meV_per_atom": 15, "cohesive_energy_eV_per_atom": 6.74, "band_gap_eV": 0.0, "states_at_fermi_level_per_eV_per_atom": 0.47, "unenhanced_sommerfeld_coefficient_mJ_per_K2_per_mol_of_atoms": 1.12, "density_g_per_cm3": 15.52, "volume_Å3_per_atom": 15.41, "magnetic_order": "none", "formation_energy_with_spin_orbit_eV_per_atom": -0.522, "band_gap_with_spin_orbit_eV": 0.0, "states_at_fermi_level_with_spin_orbit_per_eV_per_atom": 0.48, "dimensions_of_bonding": 3, "is_polar": false, "nearest_neighbours_Å": {"Ir–Pt": 2.78, "Nb–Mo": 2.78}, "neighbours": {"Nb": "4 Mo at 2.78 Å, 4 Ir at 2.80 Å and 4 Pt at 2.80 Å [cuboctahedron]", "Mo": "4 Nb at 2.78 Å, 4 Pt at 2.80 Å and 4 Ir at 2.80 Å [cuboctahedron]", "Ir": "4 Pt at 2.78 Å, 4 Nb at 2.80 Å and 4 Mo at 2.80 Å [cuboctahedron]", "Pt": "4 Ir at 2.78 Å, 4 Mo at 2.80 Å and 4 Nb at 2.80 Å [cuboctahedron]"}, "shortest_distances_of_other_pairs_Å": {"Nb–Nb": 3.93, "Mo–Mo": 3.93, "Ir–Ir": 3.93, "Pt–Pt": 3.93}, "lowest_mixture_of_other_formulas": [{"formula": "NbIr3", "space_group": "P6_3/mmc", "share_of_atoms": 0.333, "formation_energy_eV_per_atom": -0.687, "structure_is_by_analogy": true}, {"formula": "NbPt2", "space_group": "Immm", "share_of_atoms": 0.25, "formation_energy_eV_per_atom": -0.77, "structure_is_from": "the Materials Project"}, {"formula": "Mo", "share_of_atoms": 0.25}, {"formula": "NbPt", "space_group": "P4/mmm", "share_of_atoms": 0.167, "formation_energy_eV_per_atom": -0.71, "structure_is_by_analogy": true}], "energy_above_that_mixture_meV_per_atom": 15}, "structure": {"cell": {"a": 3.926, "b": 3.928, "c": 3.998}, "sites": [["Nb", "1a", 0, 0, 0], ["Mo", "1f", 0.5, 0.5, 0], ["Ir", "1d", 0.5, 0, 0.5], ["Pt", "1g", 0, 0.5, 0.5]], "relaxed_in": "r²SCAN", "before_relaxation": {"source": "a calculated one from the Alexandria database", "space_group": "Pmmm", "cell": {"a": 3.952, "b": 3.957, "c": 4.018}, "sites": [["Nb", "1a", 0, 0, 0], ["Mo", "1f", 0.5, 0.5, 0], ["Ir", "1d", 0.5, 0, 0.5], ["Pt", "1g", 0, 0.5, 0.5]]}}, "notes_on_the_results": {"notes": ["The NbIr₃ in the mixture lies 9 meV per atom below a measured form, which is in space group Pm-3m (COD 1538111).", "No lower state came from starting with parallel or opposed spins."]}, "run_times": {"relaxation_and_ground_state": ["The learned potential PET-MAD, first guess at the structure, which DFT may not use (4 atoms): 12 s on 4 vCPUs (AMD EPYC).", "r²SCAN single point, 18 runs: from 7 s (4 atoms, 500 k-points, light settings) to 36 s (8 atoms, 7×7×7 k-mesh, spin-polarised, light settings) on 4 vCPUs (AMD EPYC), summing to 3.9 min.", "r²SCAN relaxation (4 atoms, 588 k-points, 4 steps): 13 s on 4 vCPUs (AMD EPYC).", "r²SCAN relaxation (4 atoms, 3,380 k-points, 5 steps): 17 s on 16 vCPUs (AMD EPYC).", "r²SCAN single point with band energies (4 atoms, 686 k-points, bands at 530 k-points): 16 s on 4 vCPUs (AMD EPYC).", "r²SCAN single point with density of states (4 atoms, 2,304 k-points): 22 s on 4 vCPUs (AMD EPYC).", "r²SCAN+SOC single point with density of states (4 atoms, 2,304 k-points): 20 s on 16 vCPUs (AMD EPYC).", "Together these used 30 vCPU-minutes."]}}